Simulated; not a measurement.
{"formula": "TlBi2NbO6", "space_group": "R3", "property": "relaxed structure and formation energy", "method": {"name": "r²SCAN", "program": "dft", "known_error": "On layered and molecular crystals in our tests, it missed measured formation enthalpies by 0.09 eV per atom on average, and without dispersion forces made volumes 4% too large. Its competing phases and elements may have used any of our builds. Put on one zero, their energies agreed within 0.13 meV per atom in nine of ten, but about one magnetic run in fifty ended in another state."}, "notes": ["The values with spin–orbit coupling rest on a further run, with no atom moved. All the others leave it out. In our tests on four compounds of Pb, formation energies lay 0.12 eV per atom below measured enthalpies on average without the coupling, and 0.03 below with it.", "The hull is built from a list of measured and predicted phases of these elements, in the same method. Most of those were relaxed by a learned potential and then loosely by DFT, which in a few left the potential's cell as it was.", "In our tests the cohesive energies of 22 transition metals missed by 0.4 eV per atom on average, and a compound carries its elements' errors in proportion.", "Without spin–orbit coupling, which lowers free atoms of Tl, Pb, Bi and Po, the cohesive energy is too high.", "A label such as Bi1 counts that element's sites, in the structure's order.", "Our list of phases has no other structure of this formula, so none was compared.", "With spin–orbit coupling a gap in r²SCAN is usually too narrow, so it needn't be nearer the real one than the gap without."], "caution": "Some of these results are doubtful; see the notes after them.", "values": {"formation_energy_eV_per_atom": -1.736, "energy_above_hull_meV_per_atom": 77, "cohesive_energy_eV_per_atom": 4.75, "band_gap_eV": 3.2, "gap_is_direct": false, "least_direct_gap_eV": 3.29, "density_g_per_cm3": 7.75, "volume_Å3_per_atom": 17.39, "magnetic_order": "none", "formation_energy_with_spin_orbit_eV_per_atom": -1.632, "band_gap_with_spin_orbit_eV": 2.95, "least_direct_gap_with_spin_orbit_eV": 3.08, "dimensions_of_bonding": 2, "is_polar": true, "nearest_neighbours_Å": {"Nb–O": 1.97, "Bi–O": 2.11, "Tl–O": 2.66}, "neighbours": {"Tl": "3 O at 2.66 Å [TlO₃ trigonal pyramid]", "Bi1": "6 O (3 at 2.16 and 3 at 2.64 Å) [BiO₃ trigonal pyramid]", "Bi2": "3 O at 2.11 Å [BiO₃ trigonal pyramid]", "Nb": "6 O (3 at 1.97 and 3 at 2.02 Å) [NbO₆ octahedron, angles 87 to 93°]", "O1": "1 Nb at 2.02 Å and 2 Bi at 2.11 and 2.64 Å", "O2": "1 Nb at 1.97 Å, 1 Bi at 2.16 Å (Nb–O–Bi 108°) and 1 Tl at 2.66 Å"}, "shortest_distances_of_other_pairs_Å": {"Bi–Nb": 3.35, "Tl–Bi": 3.79, "Tl–Nb": 3.88, "Bi–Bi": 3.99}, "lowest_mixture_of_other_formulas": [{"formula": "Bi4Nb2O11", "space_group": "P-1", "share_of_atoms": 0.68, "formation_energy_eV_per_atom": -2.01, "structure_is_by_analogy": true}, {"formula": "TlBiO2", "space_group": "I-4", "share_of_atoms": 0.16, "formation_energy_eV_per_atom": -1.072, "structure_is_from": "our own calculations"}, {"formula": "Tl3NbO4", "space_group": "Imm2", "share_of_atoms": 0.16, "formation_energy_eV_per_atom": -1.718, "structure_is_by_analogy": true}], "energy_above_that_mixture_meV_per_atom": 77}, "structure": {"cell": {"a": 5.799, "c": 17.912}, "sites": [["Tl", "3a", 0, 0, 0], ["Bi", "3a", 0, 0, 0.2202], ["Bi", "3a", 0, 0, 0.7658], ["Nb", "3a", 0, 0, 0.557], ["O", "9b", 0.0788, 0.7558, 0.495], ["O", "9b", 0.1103, 0.3524, 0.2863]], "relaxed_in": "r²SCAN", "before_relaxation": {"source": "a calculated one from the Alexandria database", "space_group": "R3", "cell": {"a": 6.018, "c": 16.112}, "sites": [["Tl", "3a", 0, 0, 0], ["Bi", "3a", 0, 0, 0.2307], ["Bi", "3a", 0, 0, 0.7321], ["Nb", "3a", 0, 0, 0.5287], ["O", "9b", 0.0074, 0.7167, 0.4766], ["O", "9b", 0.1173, 0.3779, 0.2925]]}}, "notes_on_the_results": {"notes": ["DFT reaches this structure both by itself and after a learned potential has taken the relaxation's first steps. No distortion of lower symmetry was looked for, except any that an order of spins or orbitals brings, so the crystal may be unstable against one.", "The crystal's relaxation moved far from the starting structure.", "Through its 3 O, Tl shares corners with 3 Bi and 3 Nb. Through its 6 O, Bi1 shares edges with 3 Nb, and corners with 3 Tl and 3 Bi (Bi–O–Bi 114°). Through its 3 O, Bi2 shares corners with 3 Bi (Bi–O–Bi 114°) and 3 Nb. Through its 6 O, Nb shares edges with 3 Bi, and corners with 3 Tl and 3 Bi.", "The strongest bonds, judged by their lengths, form layers, and the shortest contact between those is Bi–O at 3.08 Å.", "The formation energy is relative to hcp Tl, rhombohedral Bi, bcc Nb and O₂ molecules.", "No moments survive from a start with parallel spins.", "The band gap is indirect, from the zone-boundary point k = (0, 0, 1.5) to Γ. The least direct gap lies at Γ. Here k is in the reciprocal axes of the conventional cell.", "Without spin–orbit coupling, a wide gap in r²SCAN of an oxide of Bi is typically within about 10% of the measured edge of absorption."]}, "run_times": {"relaxation_and_ground_state": ["The learned potential PET-MAD, first guess at the structure, which DFT may not use (10 atoms): 13 s on 4 vCPUs (AMD EPYC).", "r²SCAN single point, 3 runs (10 atoms): from 5 s (4×4×4 k-mesh, spin-polarised) to 5 s (50 k-points) on 4 vCPUs (AMD EPYC), summing to 15 s.", "r²SCAN relaxation, 5 runs (10 atoms): from 4 s (4×4×4 k-mesh, 2 steps) to 20 s (4×4×4 k-mesh, 18 steps) on 4 vCPUs (AMD EPYC), summing to 55 s.", "r²SCAN relaxation (10 atoms, 245 k-points, 2 steps): 5 s on 16 vCPUs (AMD EPYC).", "r²SCAN single point with band energies, 2 runs (10 atoms, 4×4×4 k-mesh): 4 s (bands at 14 k-points) and 11 s (bands at 68 k-points) on 4 vCPUs (AMD EPYC).", "r²SCAN+SOC single point with band energies, 2 runs (10 atoms, 50 k-points): 5 s (with a search for the band edges over many further k-points) and 7 s (bands at 10 k-points) on 16 vCPUs.", "Together these used 11 vCPU-minutes."]}}